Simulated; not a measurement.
{"formula": "ScZrFe2Ge2C", "space_group": "Cm", "property": "electric field gradients and quadrupole couplings", "method": {"name": "r²SCAN", "program": "dft", "known_error": "In our tests on 74 crystals, none a known magnet or with a U, 83 quadrupole couplings lay typically 10% from the measured ones, but small ones can be far off, and in four salts with nearly degenerate d orbitals Fe's Mössbauer splittings were mostly 1.6 to 3 times too large."}, "notes": ["The gradients are for atoms at rest. Vzz is the tensor's principal value of largest size. A coupling is the size of eQVzz/h, for the isotope's tabulated quadrupole moment Q (Stone, IAEA, INDC(NDS)-0833, 2021). A site's number counts its element's sites in the structure's order.", "The gradients are those of the magnetic state, whose order, uneven filling of the orbitals or slight distortion can give a site a gradient or an asymmetry that the structure's symmetry forbids. Where it makes a site's atoms differ, the largest is given. An NQR line leaves out the hyperfine field of that order, which would split it.", "The remaining notes are on the crystal's structure and ground state.", "r²SCAN puts the magnetic metals Cr, Fe and Co too low in energy beside many of their compounds, so one that has been made can seem unstable, most of all where that element is among its competing phases.", "A non-collinear magnetic order, of which none was calculated, may be lower.", "r²SCAN can give a metal moments that are too large, or that the real one lacks, and can choose the wrong order."], "caution": "Some of these results are doubtful; see the notes after them.", "structure": {"cell": {"a": 10.312, "b": 3.621, "c": 6.66, "beta": 123.89}, "sites": [["Sc", "2a", 0, 0, 0], ["Zr", "2a", 0.121, 0, 0.5577], ["Fe", "2a", 0.3581, 0, 0.1983], ["Fe", "2a", 0.7638, 0, 0.3595], ["Ge", "2a", 0.4163, 0, 0.6215], ["Ge", "2a", 0.7047, 0, 0.9401], ["C", "2a", 0.5623, 0, 0.2845]], "relaxed_in": "r²SCAN", "starting_structure": "a calculated one from the Open Quantum Materials Database"}, "values": {"sites": {"Sc": {"Vzz_1e21_V_per_m2": 1.34, "asymmetry": 0.74, "Vzz_axis": "at 87° to its shortest bond (to C)", "isotope": "45Sc", "quadrupole_coupling_size_MHz": 7.15, "highest_NQR_line_MHz": 1.44}, "Zr": {"Vzz_1e21_V_per_m2": 3.4, "asymmetry": 0.94, "isotope": "91Zr", "quadrupole_coupling_size_MHz": 14.4, "highest_NQR_line_MHz": 3.86}, "Fe1": {"Vzz_1e21_V_per_m2": -4.8, "asymmetry": 0.6}, "Fe2": {"Vzz_1e21_V_per_m2": -5.07, "asymmetry": 0.46}, "Ge1": {"Vzz_1e21_V_per_m2": 6.45, "asymmetry": 0.2, "isotope": "73Ge", "quadrupole_coupling_size_MHz": 30.6, "highest_NQR_line_MHz": 5.08}, "Ge2": {"Vzz_1e21_V_per_m2": 8.02, "asymmetry": 0.04, "isotope": "73Ge", "quadrupole_coupling_size_MHz": 38.0, "highest_NQR_line_MHz": 6.33}, "C": {"Vzz_1e21_V_per_m2": -1.67, "asymmetry": 0.48}}}, "ground_state": {"method": "r²SCAN", "program": "dft", "energy_above_hull_meV_per_atom": 52, "magnetic_order": "antiferromagnetic"}, "notes_on_the_results": {"notes": ["At Zr, Fe1, Fe2, Ge1, Ge2 and C, a coarser mesh of k-points may change the gradient by up to a quarter, or by 0.04 × 10²¹ V/m² where it is small.", "Where the asymmetry is near 1, Vzz's sign and axis say little."]}, "run_times": {"this_property": ["r²SCAN single point with electric field gradients, 2 runs (14 atoms, spin-polarised): 2.2 min (540 k-points) and 3.8 min (960 k-points) on 16 vCPUs (AMD EPYC)."]}}